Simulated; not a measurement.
{"formula": "Li3PaSn2Te6", "space_group": "C2/m", "property": "electric field gradients and quadrupole couplings", "method": {"name": "r²SCAN+rVV10", "program": "dft", "known_error": "In our tests on 74 crystals, 83 quadrupole couplings of various elements lay typically 10% from the measured ones, and within 25% four times in five, though small ones can be far off."}, "notes": ["The gradients are for atoms at rest. Vzz is the tensor's principal value of largest size. A coupling is the size of eQVzz/h, for the isotope's tabulated quadrupole moment Q (Stone, IAEA, INDC(NDS)-0833, 2021). A site's number counts its element's sites in the structure's order.", "Spin–orbit coupling is left out, which can move the gradients at and beside Pa, Sn and Te. In our tests it moved some heavy elements' by next to nothing, and Bi's in Bi₂Se₃ by over half.", "The remaining notes are on the crystal's structure and ground state.", "Few compounds of Pa have been made, so a missing competing phase is likelier than usual.", "Without spin–orbit coupling, a narrow gap in r²SCAN+rVV10 of a compound of Sb, Te, Hg or Tl can be too wide as well as too narrow.", "With spin–orbit coupling a gap in r²SCAN+rVV10 is usually too narrow, so it needn't be nearer the real one than the gap without."], "values": {"sites": {"Li1": {"Vzz_1e21_V_per_m2": 0.044, "asymmetry": 0.19, "Vzz_axis": "towards a neighbouring Te", "isotope": "7Li", "quadrupole_coupling_size_MHz": 0.042, "highest_NQR_line_MHz": 0.021}, "Li2": {"Vzz_1e21_V_per_m2": -0.023, "asymmetry": 0.6, "Vzz_axis": "towards a neighbouring Te", "isotope": "7Li", "quadrupole_coupling_size_MHz": 0.022, "highest_NQR_line_MHz": 0.012}, "Pa": {"Vzz_1e21_V_per_m2": null}, "Sn": {"Vzz_1e21_V_per_m2": -0.91, "asymmetry": 0.61}, "Te1": {"Vzz_1e21_V_per_m2": -15.8, "asymmetry": 0.01}, "Te2": {"Vzz_1e21_V_per_m2": -14.1, "asymmetry": 0.11}}}, "structure": {"cell": {"a": 7.675, "b": 13.314, "c": 7.292, "beta": 110.57}, "sites": [["Li", "2a", 0, 0, 0], ["Li", "4g", 0, 0.3303, 0], ["Pa", "2d", 0, 0.5, 0.5], ["Sn", "4h", 0, 0.1663, 0.5], ["Te", "4i", 0.2635, 0, 0.7523], ["Te", "8j", 0.2456, 0.34, 0.7569]], "relaxed_in": "r²SCAN+rVV10", "starting_structure": "a calculated one from the Alexandria database"}, "ground_state": {"method": "r²SCAN+rVV10", "program": "dft", "energy_above_hull_meV_per_atom": 15, "magnetic_order": "none"}, "notes_on_the_results": {"notes": ["In 10²¹ V/m², Vzz comes out as +5.57 (asymmetry 0.53) at Pa. That isn't given as a value, since the f shell may be partly filled, and this calculation can't be relied on for which of its orbitals are filled."]}, "run_times": {"this_property": ["r²SCAN+rVV10 single point with electric field gradients (12 atoms, 5×5×5 k-mesh): 26 s on 16 vCPUs (Intel Xeon)."]}}